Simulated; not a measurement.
{"film": "amorphous In–Ga–Zn oxide (In:Ga:Zn = 2:1:3)", "defect": "an oxygen vacancy", "series": "Oxygen vacancies in amorphous In–Ga–Zn oxide (In:Ga:Zn = 2:1:3), from site to site", "method": "Plane-wave PAW DFT in our DFT code, at the one k-point (¼, ¼, ¼) and at the film's own fixed lattice. r²SCAN found the structures, with the middle of a smooth cutoff at 330 eV in the searches and then at 540 eV. HSE06, DD-PBE0 and HISS are single points at those structures, at 510 eV. DD-PBE0 has 1/ε∞ = 0.26 of exact exchange, by the film's calculated ε∞, and HISS is a double range-separated hybrid. An even number of electrons was relaxed without spin, and then tested for a lower magnetic state in r²SCAN, but in the hybrids only at saddles with a narrow gap. \"HSE06, relaxed\" is no single point, but has each structure converged again in HSE06. At each charge DFT relaxed starting structures about the site, and for a full shell that stayed there a learned potential proposed more. The lowest form at the site was taken, which needn't be the lowest in the cell. Where hops were searched, it then settled, step by step, into any lower minimum that it reaches with its electrons kept, either over less than 0.2 eV or, if that minimum is no hop away, by a way no higher than its lowest hop. Values are for the settled form unless they say otherwise. A vacancy lies at that O site of the perfect film which is left over when all O are matched to those by the least movement, so it can move while trapped electrons stay on some of the same metals. An ionised one often settles at another site, and its main level then includes that move. Annealing, which wasn't done, would let an ionised one find lower sites and the glass close up further about it, and so raise its levels. A formation energy has the Fermi level at the conduction edge, counts O from ½O₂ and H from ½H₂ at rest, and has Kumagai and Oba's correction for a charge's images. A level (q/q′) is the Fermi level at which those charges tie. Levels are counted from the same method's conduction edge in the perfect cell, with its atoms at rest, so a negative one is in the gap and a positive one in the band. That edge is at Γ, from a 2×2×2 mesh. Electrons that spread over more than a quarter of the atoms are the band's, and give no value. Atoms' shares and charges, lengths and harmonic wavenumbers are r²SCAN's. A free energy adds the ideal gas and three modes for each atom that comes or goes, and no other change in the film's vibrations or edges. To see whether the glass itself had relaxed, each full shell's form was undone, with any missing O put back in the best of up to 25 holes. A form one hop away wasn't, and may include such a gain. It's the end of one of the lowest few hops, and others may end lower. In, Ga and Zn count as bonded to O within 2.65, 2.35 and 2.5 Å, and to H within 2.45, 2.2 and 2.25. A bond to O is broken or made if it passes that by 0.15 Å on both sides. Coordinates are in Å from the O, the vacant site, the H or the middle of two H.", "film's_making": "The film is modelled by 7 cubic, periodic and stoichiometric cells of 162 atoms, with no surface and no hydrogen of their own. A learned potential cooled each from a melt, at 10 K/ps from 1,900 to 700 K, at no pressure. 3 more of this film's cells were dropped for beginning to crystallise. r²SCAN relaxed the cells to zero pressure, though a cube keeps a shear stress of about 1 GPa, and aged them: it put a vacancy (neutral, and +2) or a proton at each O, or a hydride beside each metal atom, relaxed, undid that and relaxed again, and kept any form that was over 0.04 eV lower with no O–O or metal–metal bond. A wider search can still find lower ones. A sputtered or ALD film isn't made so, and its structure may differ.", "known_errors": "At 34 sites r²SCAN's search was repeated with twice the effort and another seed. Of their 60 forms, 49 kept their energy within 0.05 eV. Seven came out lower, by up to 0.4 eV (about 30% of r²SCAN's gap), and four higher, by up to 0.75. Forms in five compositions were relaxed again in cells eight times as large, in r²SCAN at the lower cutoff and with no new search. Some bare vacancies then gave their electrons to the band, and fell by 0.4 to 1.5 eV (30% of r²SCAN's gap or more), so the small cell can hold forms that a film wouldn't. They were all three neutral ones whose filled level lay within 0.3 eV of the conduction edge, three of 13 from there to 0.7, and seven of nine at +1 within 0.6, but none of 13 deeper forms. With electrons kept at the defect, 39 levels moved by 0.05 eV (root mean square; 4% of that gap), and 81 formation energies by 0.06, but 20 others, in which more than five atoms move over 0.5 Å, by 0.18 (15%). At the same structures, 16 r²SCAN levels differed in VASP by 0.04 eV, and 40 formation energies by 0.07 (root mean squares; 3 and 5% of the gap). From each method's conduction edge, 29 levels lay on average 0.57 eV higher in r²SCAN than in the RPA with G₀W₀'s edge, and 0.40 higher in HSE06 (19 and 14% of G₀W₀'s gap). DD-PBE0's and HISS's differed from the RPA's by 2 and 5% of it (root mean squares), though their gaps are 17% wider. Where the ionised vacancy barely stays at its site, how far it settles depends on the search. ", "lab_check": "We found no measured thermodynamic level or formation energy of this defect in an amorphous film, so those and their trends with composition are unchecked. In crystalline ZnO, each method makes the vacancy deep, with no stable +1 charge, as is observed. Its filled level's depth there was 32% (1.0 eV) less than its absorption peak's energy in HSE06, which misses our bar of 0.8 eV, and 9 to 11% less in DD-PBE0 and HISS. With no bar set, 53 neutral vacancies' filled levels in amorphous InGaZnO₄ were compared with the mean optical depths of states in two sorts of transistor, which were put down to vacancies only by comparison with DFT. On average HSE06's were 17 and 31% too shallow, DD-PBE0's 36 and 13% too deep, and HISS's within 15%. HSE06's gap of amorphous InGaZnO₄ is 21% under measured ones, and DD-PBE0's and HISS's are 8 to 9% over.", "cell": {"atoms": "In24 Ga12 Zn36 O90", "side_Å": 12.56, "film's_density_g/cm³": 6.06}, "site": "cell 1, site 143 (InZn2), an O that was chosen at random, apart from its cell's others", "that_O_in_the_perfect_film": {"its_metals_(and_how_many_O_each_has)": "Zn at 1.85 Å (3 O), Zn at 2.10 Å (5 O), In at 2.15 Å (6 O)", "Bader_charge_e": -1.26, "electron's_potential_energy_over_the_mean_at_O_eV": -0.0, "atoms_within_3.5_Å_xyz": "O 0.00 0.00 0.00; Zn 1.50 0.20 -1.07; Zn 0.32 -2.00 0.56; In -1.39 0.58 -1.53; In -1.30 2.03 1.36; O 0.40 -1.42 2.44; O 0.67 1.47 -2.49; O -1.43 2.52 -0.71; O -1.26 -1.38 -2.35; Zn 1.03 0.41 2.80; O -1.64 -2.61 1.02; O -1.38 0.65 2.90; O 0.78 2.25 2.25; O -3.33 -0.35 -0.50; O 0.44 -3.23 -0.91"}, "cell's_gap_eV": {"r²SCAN": 0.93, "HSE06": 2.02, "DD-PBE0": 2.81, "HISS": 2.91, "HSE06, relaxed": 2.08}, "calculated_static_permittivity_in_the_correction": 14.4, "charges": [{"charge": "+2", "starting_structures": "27, of which 9 went to another place or bonding", "has_settled_at_another_O_site": {"its_metals_(and_how_many_O_each_has)": "Zn at 1.90 Å (4 O), Zn at 1.92 Å (5 O), In at 2.17 Å (6 O), Zn at 2.50 Å (5 O)", "Bader_charge_e": -1.28, "electron's_potential_energy_over_the_mean_at_O_eV": 1.01}, "from_the_chosen_site_Å": 3.39, "film's_change": {"furthest_move": "O by 3.72 Å", "move_over_0.5_Å": "4 O, 1 Zn and 1 In", "bonds_broken": "7 In–O and 2 Zn–O", "bonds_made": "1 In–O, 1 Ga–O and 5 Zn–O"}, "atoms_within_3.5_Å_xyz": "Zn -0.19 0.48 -1.87; O -1.12 1.60 -0.56; Zn -0.17 1.51 1.39; O 1.66 -0.07 -1.39; O 1.53 0.31 1.60; In -0.87 -2.38 -0.26; Zn 2.44 -0.75 0.23; O -0.49 -1.51 -2.14; O 1.37 -2.45 -0.20; O -1.90 0.63 2.00; O -2.63 -1.31 0.17; Zn 0.97 -1.33 2.58; O -0.58 -2.38 1.88; In -2.98 0.82 0.11; Zn 1.47 -2.01 -2.14; Zn 2.48 1.56 -1.80", "formation_energy_eV": {"r²SCAN": 0.95, "HSE06": 0.9, "DD-PBE0": 1.6, "HISS": 1.82, "HSE06, relaxed": 0.93}, "of_which_the_images'_correction_in_r²SCAN_eV": 0.29, "formation_energy_at_the_chosen_site,_before_it_settles_eV": {"r²SCAN": 2.46, "HSE06": 2.36, "DD-PBE0": 3.05, "HISS": 3.21, "HSE06, relaxed": 2.41}}, {"charge": "+1", "starting_structures": "4, of which 3 gave electrons to the conduction band", "trapped_electrons": {"of_the_highest_filled_level": "In with 3 O has 33% (and gains 0.58 e)"}, "film's_change": {"furthest_move": "Zn by 1.79 Å", "move_over_0.5_Å": "4 Zn, 1 In and 6 O", "bonds_broken": "4 In–O, 1 Ga–O and 5 Zn–O", "bonds_made": "2 In–O and 8 Zn–O"}, "trapped_electrons'_Kohn–Sham_level_eV": {"r²SCAN": -0.77, "HSE06": -1.37, "DD-PBE0": -2.11, "HISS": -1.98, "HSE06, relaxed": -1.31}, "formation_energy_eV": {"r²SCAN": 3.4, "HSE06": 3.29, "DD-PBE0": 3.65, "HISS": 3.91, "HSE06, relaxed": 3.32}, "of_which_the_images'_correction_in_r²SCAN_eV": 0.11}, {"charge": "0", "starting_structures": "38, of which 9 gave electrons to the conduction band", "trapped_electrons": {"of_the_highest_filled_level": "In with 3 O has 16% (and gains 0.72 e), Zn with 2 O has 13% (and gains 0.40 e)", "closest_of_those_metals": "In–Zn at 2.63 Å, against 2.95 in the perfect film"}, "film's_change": {"furthest_move": "In by 1.23 Å", "move_over_0.5_Å": "1 In, 4 Zn and 6 O", "bonds_broken": "4 In–O, 1 Ga–O and 4 Zn–O", "bonds_made": "1 In–O and 7 Zn–O"}, "atoms_within_3.5_Å_xyz": "In -0.24 0.51 -1.09; Zn 2.02 -0.76 -0.67; Zn 0.36 -2.25 0.70; O -1.32 -1.01 -2.11; O -1.44 2.23 -0.55; O 0.43 -1.35 2.39; In -1.55 2.03 1.52; Zn 1.06 0.50 2.88; O 0.73 1.63 -2.61; O 0.69 2.26 2.16; O -1.64 -2.57 1.03; O -1.39 0.58 2.94; O 0.44 -3.16 -0.96; O 2.54 -2.24 0.48", "trapped_electrons'_Kohn–Sham_level_eV": {"r²SCAN": -0.92, "HSE06": -1.63, "DD-PBE0": -2.37, "HISS": -2.25, "HSE06, relaxed": -1.64}, "formation_energy_eV": {"r²SCAN": 2.93, "HSE06": 2.51, "DD-PBE0": 2.53, "HISS": 2.75, "HSE06, relaxed": 2.52}}], "level_(+2/0)_from_the_conduction_edge_eV": {"r²SCAN": 0.99, "HSE06": 0.81, "DD-PBE0": 0.47, "HISS": 0.47, "HSE06, relaxed": 0.8}, "stable_charge_at_the_conduction_edge,_before_any_hop": {"r²SCAN": "+2", "HSE06": "+2", "DD-PBE0": "+2", "HISS": "+2", "HSE06, relaxed": "+2"}, "those_methods_agree_on_it": true, "levels_with_every_charge_at_the_chosen_site_eV": {"(+2/0)": {"r²SCAN": 0.24, "HSE06": 0.08, "DD-PBE0": -0.26, "HISS": -0.23, "HSE06, relaxed": 0.05}, "(+2/+1)": {"r²SCAN": 0.94, "HSE06": 0.92, "DD-PBE0": 0.59, "HISS": 0.71, "HSE06, relaxed": 0.91}, "(+1/0)": {"r²SCAN": -0.47, "HSE06": -0.77, "DD-PBE0": -1.12, "HISS": -1.16, "HSE06, relaxed": -0.81}}, "correlation_energy_U_there,_the_second_electron's_level_less_the_first's_eV": {"r²SCAN": -1.41, "HSE06": -1.7, "DD-PBE0": -1.71, "HISS": -1.87, "HSE06, relaxed": -1.72}, "notes": ["At charge +2, a plain relaxation, as the O left it, took the vacancy to another site, and lower than its form at the chosen site settled, so it settled from there instead.", "At charge 0, the film doesn't go back once the defect is undone, but in r²SCAN stays 0.05 eV over where it began."], "note_on_the_runs": "A run of rough relaxations has up to four, with the time of all and the steps of the longest.", "run_times": ["rough r²SCAN relaxations of a search, in our DFT code, 25 runs (161 to 162 atoms): 49 to 811 s each on 8 vCPUs (AMD EPYC).", "relaxations with a learned potential, and not DFT, 2 runs (161 atoms): 7 to 9 s each on one shared H100.", "rough r²SCAN relaxations of a search, in our DFT code, 18 runs (161 to 162 atoms): 110 to 1,790 s each on 4 vCPUs (AMD EPYC, Intel Xeon).", "r²SCAN relaxation and single point, in our DFT code, 6 runs (161 to 162 atoms): 145 to 375 s each on 8 vCPUs (AMD EPYC, Intel Xeon).", "single points in HSE06, DD-PBE0, HISS, with the search for lower states, in our DFT code, 4 runs (161 atoms): 39 to 139 s each on one H100.", "HSE06 relaxation and single point, in our DFT code, 4 runs (161 atoms): 22 to 60 s each on one H100.", "the molecule O₂ in each method, in our DFT code (2 atoms): 46 s on one H200.", "r²SCAN force constants by finite differences, in our DFT code (162 atoms): 336 s on 8 vCPUs (Intel Xeon).", "rough r²SCAN relaxations of a search, in our DFT code (162 atoms): 9 s on one H200.", "r²SCAN relaxation and single point, in our DFT code (162 atoms): 15 s on one H200.", "single points in HSE06, DD-PBE0, HISS, with the search for lower states, in our DFT code (162 atoms): 49 s on one H200.", "HSE06 relaxation and single point, in our DFT code (162 atoms): 23 s on one H200.", "single points in r²SCAN, HSE06, DD-PBE0, HISS, with the search for lower states, in our DFT code (162 atoms): 124 s on one H200.", "single points in HSE06, with the search for lower states, in our DFT code (162 atoms): 36 s on one H200."]}